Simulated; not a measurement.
{"formula": "Cu2HgGeSe3S", "space_group": "Cm", "property": "band gap", "method": {"name": "HSE06, without phonons or spin–orbit coupling, but for the values that name the coupling", "program": "dft", "known_error": "In our tests on 80 compounds of Cu or Ag, HSE06 missed the measured gap by 0.35 eV on average, and was usually too narrow."}, "notes": ["The change that spin–orbit coupling makes to the gap is from HSE06 made self-consistent with it.", "The remaining notes are on the crystal's structure and ground state.", "r²SCAN puts Cu's and Ag's filled d levels too high, so such a compound's gap is typically 0.6 to 1.1 eV too narrow, and can close."], "values": {"band_gap_eV": 0.62, "gap_type": "direct", "valence_top_at": "Γ", "conduction_bottom_at": "Γ", "least_direct_gap_eV": 0.62, "band_gap_with_spin_orbit_eV": 0.58, "least_direct_gap_with_spin_orbit_eV": 0.58}, "structure": {"cell": {"a": 8.075, "b": 8.102, "c": 6.767, "beta": 126.16}, "sites": [["Cu", "4b", 0, 0.2353, 0], ["Hg", "2a", 0.4936, 0, 0.4832], ["Ge", "2a", 0.9997, 0, 0.481], ["Se", "2a", 0.631, 0, 0.2065], ["Se", "4b", 0.1321, 0.2291, 0.7593], ["S", "2a", 0.0923, 0, 0.2219]], "relaxed_in": "r²SCAN", "starting_structure": "a calculated one from the Open Quantum Materials Database"}, "ground_state": {"method": "r²SCAN", "program": "dft", "energy_above_hull_meV_per_atom": 11, "band_gap_eV": 0.0, "band_gap_with_spin_orbit_eV": 0.0, "magnetic_order": "none"}, "notes_on_the_results": {"notes": ["The structure was relaxed as a metal's, since r²SCAN leaves it no gap."]}, "run_times": {"this_property": ["HSE06 single point with band energies, 4 runs (8 atoms): from 19 s (80 k-points, bands at 3 k-points) to 2.0 min (80 k-points, bands at 5 k-points) on 16 vCPUs, summing to 3.8 min.", "HSE06 single point, 2 runs (8 atoms): 37 s (80 k-points) and 55 s (60 k-points) on 16 vCPUs.", "HSE06+SOC single point with band energies, 2 runs (8 atoms, 60 k-points): 4.0 min (bands at 5 k-points) and 9.2 min (bands at 1 k-point) on 16 vCPUs.", "Together these used 4.9 vCPU-hours."]}}